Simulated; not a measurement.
{"formula": "SrMg2GeSi", "space_group": "I4mm", "property": "optical response and colour of a metal", "method": {"name": "r²SCAN", "program": "dft", "known_error": "In our tests on 21 metals, its reflectance near 633 nm missed the measured one by 4 percentage points in the median, but by 19 to 28 in copper, TiN and AuAl₂, and in an earlier test by 38 in VN."}, "notes": ["The spectrum is that of independent particles, without local fields or spin–orbit coupling. The free electrons' damping isn't calculated, but taken as 0.1 eV. The transitions between bands are smeared by 0.1 eV, and their lifetimes, which would smooth peaks and dips, are left out.", "A reflectance is a flat surface's at normal incidence, and the colour is that of its mirror reflection in daylight. They and ε are means over polarisations. The film is free-standing and has that mean ε, and the sunlight is AM1.5G. The sphere is far smaller than the wavelength, and a value for a range is a mean over photon energy.", "The lowest plasmon is taken as the first energy at which ε₁ rises through zero with an ε₂ under 2, or under 5 if that zero is sharp. The strongest peak of energy loss can lie far higher. Over 8 eV ε₁ often grazes zero, so the plasmon can be many eV wide, and another zero could have counted. Its energy hasn't been tested against measurement."], "structure": {"cell": {"a": 4.507, "c": 11.294}, "sites": [["Sr", "2a", 0, 0, 0], ["Mg", "4b", 0, 0.5, 0.2492], ["Ge", "2a", 0, 0, 0.3896], ["Si", "2a", 0, 0, 0.6121]], "relaxed_in": "r²SCAN", "starting_structure": "a calculated one from the Open Quantum Materials Database"}, "values": {"unscreened_plasma_energy_of_free_electrons_eV": 2.68, "least_unscreened_plasma_energy_over_polarisations_eV": 2.58, "polarisation_of_plasmon_and_onset": "none, as they are those of the mean ε", "lowest_plasmon_eV": 13.01, "interband_onset_eV": null, "reflectance_percent": {"450 nm": 46, "550 nm": 51, "633 nm": 49, "650 nm": 48}, "permittivity_at_633_nm": {"ε1": 9.1, "ε2": 18}, "interband_ε2": {"0.5 eV": 8.6, "0.75 eV": 6.2, "1 eV": 6.6, "1.25 eV": 7.4, "1.5 eV": 14, "2 eV": 17, "3 eV": 15, "5 eV": 6.8}, "colour_CIELAB": {"L*": 76, "a*": -3, "b*": 4, "C*": 4}, "sunlight_absorbed_by_an_opaque_piece_percent": 55, "daylight_through_a_10_nm_film_percent": 24, "width_of_hyperbolic_range_eV": 0.0, "absorption_of_a_small_sphere_in_water_um2_per_um3": {"400 to 700 nm": 12, "700 to 1350 nm": 2.7}, "mean_interband_ε2_from_800_to_2500_nm": 7.9}, "ground_state": {"method": "r²SCAN", "program": "dft", "energy_above_hull_meV_per_atom": 10, "magnetic_order": "none"}, "notes_on_the_results": {"notes": ["The free electrons' plasma energy is 2.68 eV (2.6 across c and 2.9 along c). The mean ε₁ first rises through zero at 0.65 eV, but with an ε₂ of 9.1 that is too damped to count as a plasmon. The lowest zero that is sharp, or has little loss, is the plasmon at 13.01 eV.", "Up to 8 eV, the mean ε₂ of the transitions between bands has local peaks of 20 at 1.8 eV, 20 at 2.4 eV and 18 at 3.6 eV. It is already over 1 at 0.3 eV, the lowest energy that is looked at, so no onset is given. A clear window, in which it stays under 1 just above the plasmon, is looked for only where the plasmon lies under 5 eV.", "At 633 nm, by axis, ε is 16 + 11i across c and −4.1 + 32i along c. Depending on the polarisation, it reflects 41% across c and 63% along c, a contrast of 22 points.", "Between 0.5 and 5 eV, a small sphere of it in water absorbs with its most prominent peak at 0.68 eV, where its cross-section for each volume is 8.8 μm² per μm³ and ε is −2.5 + 6.0i for the polarisation that absorbs most. By 5 eV that cross-section has risen further, to 74. The sphere's plasmon needs ε₁ near −3.5 and a small ε₂.", "From 3.25 eV to 3.85 eV, ε₁ is negative for one polarisation and positive for another, and that is the widest of several such stretches. But to count as hyperbolic it has to be larger in size than ε₂ in both, and no such range is 0.05 eV wide. Within that stretch it comes nearest at 3.59 eV, where ε is 4.3 + 17i across c and −5.2 + 20i along c."]}, "run_times": {"this_property": ["r²SCAN single point with independent-particle optics (5 atoms, 512 k-points, 63 bands, k·p interpolation between the k-points): 38 s on 4 vCPUs (AMD EPYC)."]}}